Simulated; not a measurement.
{"formula": "PbFePtO6", "space_group": "P-3", "property": "relaxed structure and formation energy", "method": {"name": "r²SCAN", "program": "dft", "known_error": "On oxides and halides in our tests, it missed measured formation enthalpies by 0.07 eV per atom and volumes by 1% on average. Its competing phases and elements may have used any of our builds. Put on one zero, their energies agreed within 0.13 meV per atom in nine of ten, but about one magnetic run in fifty ended in another state."}, "notes": ["A learned potential took the relaxation's first steps, and DFT finished it. No distortion of lower symmetry was looked for, except any that an order of spins or orbitals brings, so the crystal may be unstable against one.", "The values with spin–orbit coupling rest on a further run, with no atom moved and the spins started along c. All the others leave it out. In our tests on four compounds of Pb, formation energies lay 0.12 eV per atom below measured enthalpies on average without the coupling, and 0.03 below with it.", "The hull is built from a list of measured and predicted phases of these elements, in the same method. Most of those were relaxed by a learned potential and then loosely by DFT, which in a few left the potential's cell as it was.", "In our tests the cohesive energies of 22 transition metals missed by 0.4 eV per atom on average, and a compound carries its elements' errors in proportion.", "Without spin–orbit coupling, which lowers free atoms of Tl, Pb, Bi and Po, the cohesive energy is too high.", "A label such as Pb1 counts that element's sites, in the structure's order.", "Our list of phases has no other structure of this formula, so none was compared.", "Its two gaps alone don't show whether spin–orbit coupling has inverted the bands.", "With spin–orbit coupling a gap in r²SCAN is usually too narrow, unless the bands are inverted, so it needn't be nearer the real one than the gap without.", "r²SCAN can choose the wrong magnetic order, or give one to a crystal that really has none."], "caution": "Some of these results are doubtful; see the notes after them.", "structure": {"cell": {"a": 5.085, "c": 9.741}, "sites": [["Pb", "1a", 0, 0, 0], ["Pb", "1b", 0, 0, 0.5], ["Fe", "2d", "1/3", "2/3", 0.2426], ["Pt", "2d", "1/3", "2/3", 0.7641], ["O", "6g", 0.0189, 0.3676, 0.1306], ["O", "6g", 0.0189, 0.6298, 0.3445]], "relaxed_in": "r²SCAN", "before_relaxation": {"source": "a calculated one from the Alexandria database", "space_group": "P-31c", "cell": {"a": 5.253, "c": 9.299}, "sites": [["Pb", "2b", 0, 0, 0], ["Fe", "2c", "1/3", "2/3", 0.25], ["Pt", "2d", "2/3", "1/3", 0.25], ["O", "12i", 0.0021, 0.3609, 0.6335]]}}, "values": {"formation_energy_eV_per_atom": -1.0, "energy_above_hull_meV_per_atom": 51, "cohesive_energy_eV_per_atom": 4.36, "band_gap_eV": 0.26, "gap_is_direct": false, "least_direct_gap_eV": 0.29, "density_g_per_cm3": 8.44, "volume_Å3_per_atom": 12.12, "magnetic_order": "antiferromagnetic", "kind_of_order_is_decided_in_this_method": true, "net_moment_μB_per_formula_unit": 0.0, "formation_energy_with_spin_orbit_eV_per_atom": -0.978, "band_gap_with_spin_orbit_eV": 0.08, "dimensions_of_bonding": 3, "is_polar": false, "nearest_neighbours_Å": {"Fe–O": 1.81, "Pt–O": 1.97, "Pb–O": 2.22}, "neighbours": {"Pb1": "6 O at 2.22 Å [PbO₆ octahedron]", "Pb2": "6 O at 2.46 Å [PbO₆ octahedron, angles 86 to 94°]", "Fe": "6 O (3 at 1.81 and 3 at 1.90 Å) [FeO₆ octahedron, angles 83 to 94°]", "Pt": "6 O (3 at 1.97 and 3 at 1.99 Å) [PtO₆ octahedron, angles 77 to 96°]", "O1": "1 Fe at 1.90 Å, 1 Pt at 1.99 Å and 1 Pb at 2.22 Å", "O2": "1 Fe at 1.81 Å, 1 Pt at 1.97 Å (Fe–O–Pt 102°) and 1 Pb at 2.46 Å"}, "shortest_distances_of_other_pairs_Å": {"Fe–Pt": 2.94, "Pb–Pt": 3.73, "Pb–Fe": 3.77}, "lowest_mixture_of_other_formulas": [{"formula": "Pb3Pt4O14", "space_group": "R-3m", "share_of_atoms": 0.583, "formation_energy_eV_per_atom": -0.84, "structure_is_from": "our own calculations"}, {"formula": "PbFe2O6", "space_group": "P-31m", "share_of_atoms": 0.25, "formation_energy_eV_per_atom": -1.298, "structure_is_from": "OQMD"}, {"formula": "FeO2", "space_group": "P4_2/mnm", "share_of_atoms": 0.167, "formation_energy_eV_per_atom": -1.422, "structure_is_from": "our own calculations"}], "energy_above_that_mixture_meV_per_atom": 51}, "notes_on_the_results": {"notes": ["The crystal's relaxation began in space group P-31c with 18 atoms in the primitive cell, and didn't keep that symmetry.", "Through its 6 O, each Pb shares corners with 6 Fe and 6 Pt. Through its 6 O, Fe shares edges with 3 Pt, and corners with 6 Pb. Through its 6 O, Pt shares edges with 3 Fe, and corners with 6 Pb.", "The formation energy is relative to fcc Pb, ferromagnetic bcc Fe, fcc Pt and O₂ molecules.", "Against the structure on which the magnetic orders were first compared, the lowest one's relaxation strains the crystal by up to 2.5% and shifts atoms by up to 0.15 Å.", "The band gap is indirect, from M to a point near k = (0.67, −0.33, 0.19). The least direct gap lies at a point near k = (0.67, −0.33, 0.17). Here k is in the reciprocal axes of the conventional cell.", "Without a U, the gap in r²SCAN of a compound with moments on an open d shell can be several times too narrow."]}, "run_times": {"relaxation_and_ground_state": ["The learned potential PET-OMat, first guess at the structure, which DFT may not use (18 atoms): 11 s on 4 vCPUs (AMD EPYC).", "r²SCAN single point, 2 runs (18 atoms): 15 s (196 k-points, light settings) and 18 s (48 k-points, spin-polarised) on 4 vCPUs (Intel Xeon).", "r²SCAN single point, 23 runs (spin-polarised): from 4 s (18 atoms, 196 k-points, light settings) to 74 s (36 atoms, 300 k-points) on 16 vCPUs, summing to 7.1 min.", "r²SCAN relaxation, 4 runs (spin-polarised): from 26 s (18 atoms, 196 k-points, 10 steps) to 2.2 min (36 atoms, 225 k-points, 7 steps) on 16 vCPUs (Intel Xeon), summing to 4.6 min.", "r²SCAN single point with band energies, 3 runs (18 atoms, spin-polarised): from 18 s (75 k-points, bands at 12 k-points) to 56 s (243 k-points, bands at 104 k-points) on 16 vCPUs (Intel Xeon), summing to 1.8 min.", "r²SCAN+SOC single point with band energies, 2 runs (18 atoms, 75 k-points): 30 s (bands at 12 k-points) and 34 s (with a search for the band edges over many further k-points) on 16 vCPUs (Intel Xeon).", "Together these used 3.9 vCPU-hours."]}}